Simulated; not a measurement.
{"formula": "Si3N4", "space_group": "Fd-3m", "property": "the gap in a hybrid whose exact exchange follows the crystal's screening at every distance", "method": {"name": "a range-separated dielectric-dependent hybrid, starting from the crystal as relaxed in r²SCAN", "program": "dft", "run_in": "DD-RSH-CAM", "in_general": "DD-RSH-CAM (Chen et al., 2018, Phys. Rev. Materials 2, 073803) has full exact exchange at short range, and at long range a share 1/ε∞, by r²SCAN. Elements beyond Ni bring spin–orbit coupling, except beside some lanthanides. Zero-point motion is omitted. On 37 semiconductors without O or Cu, at measured cells, its mean error was 0.16 eV, and plain HSE06's 0.22. Many oxides' gaps are 0.5 to 1 eV too wide. The DFT code gives the permittivity, the screening and the levels. Our own scripts fit the range, and find the band edges, taking levels between the k-mesh's points from a like hybrid of shorter range."}, "notes": ["The DFT code calculated the crystal as relaxed in r²SCAN, with no atom moved, and made its orbitals self-consistent in the dielectric-dependent hybrid DD-RSH-CAM. Here its share of exact exchange falls from 100% at short range to 20.4% at long range, and the rest is PBE's. The share is half way down when two electrons are 0.31 Å apart.", "The share at long range is the inverse of the electronic permittivity, which by perturbation theory in r²SCAN is 4.90."], "values": {"band_gap_by_DD-RSH-CAM_in_eV": 5.39, "excess_of_the_least_direct_gap_over_the_band_gap_by_DD-RSH-CAM_in_eV": 0.03, "electronic_permittivity_by_r²SCAN": 4.9, "inverse_range_of_the_screening_in_Å⁻¹": 1.55}, "structure": {"origin_choice": 2, "cell": {"a": 7.73}, "sites": [["Si", "8a", 0.125, 0.125, 0.125], ["Si", "16d", 0.5, 0.5, 0.5], ["N", "32e", 0.2574, 0.2574, 0.2574]], "relaxed_in": "r²SCAN", "starting_structure": "a calculated one from the Open Quantum Materials Database"}, "notes_on_the_results": {"notes": ["The inverse range, μ = 1.55 Å⁻¹, is fitted to the screening, as calculated at 530 wavevectors in the random-phase approximation on r²SCAN's bands.", "Band gap in DD-RSH-CAM, without spin–orbit coupling: 5.39 eV, indirect, from a point near k = (0.29, 0.29, 0) to Γ. The least direct gap is 5.43 eV, at Γ. Here k is in the reciprocal axes of the conventional cell."]}, "run_times": {"this_calculation": ["r²SCAN DFPT permittivity and Born charges with their ground state (14 atoms, 5×5×5 k-mesh, 5×5×5 k-mesh for the density and further k-points of its own for the field's response): 9 s on 4 vCPUs (AMD EPYC).", "RPA@r²SCAN dielectric matrix at one q-point with its ground state (14 atoms, 4 k-points, 1,037 empty bands, 150 eV screening cutoff): 7 s on 16 vCPUs (AMD EPYC).", "DD-RSH-CAM single point (14 atoms, 4×4×4 k-mesh): 6 s on 16 vCPUs (AMD EPYC).", "DD-RSH-CAM's screened stand-in single point with band energies (14 atoms, 4×4×4 k-mesh, bands at 1 k-point): 18 s on 16 vCPUs (Intel Xeon).", "Together these used 8.9 vCPU-minutes."]}}